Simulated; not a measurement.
{"formula": "Sr5Si3", "space_group": "I4/mcm", "property": "Seebeck coefficient against doping and temperature", "of": {"carriers": "electrons"}, "method": {"name": "Boltzmann equation at a constant relaxation time, on r²SCAN's bands with spin–orbit coupling", "program": "The DFT code and BoltzTraP2 26.3.1", "known_error": "In our tests on six undoped semimetals at 300 K, it had the wrong sign in four, and missed the measured coefficients by 9 to 177 μV/K. In later tests with the DFT code on ScAs and WSi₂, whose bands overlap by over 1 eV, it had the right signs, and missed their small coefficients by up to 7 μV/K. Our only test on a doped crystal whose bands overlap by over 0.1 eV in r²SCAN was Cu₃SbSe₄, which is really a semiconductor, and there it missed measured coefficients by up to 340 μV/K."}, "notes": ["BoltzTraP2 interpolated the bands from 550 k-points that symmetry leaves distinct, and misses further points near the edges by about 1 meV.", "Each mass is that of one parabolic band with as many electrons and the same conductivity or Seebeck coefficient. Those are of the electrons alone, and count the undoped crystal's own among them.", "The values without an axis are for grains of all orientations side by side.", "While one sign of carrier conducts, the coefficient depends on how the relaxation time changes with energy, and not on its length. The second set of values has scattering in proportion to the density of states, which in doped crystals missed measurements by more, nearly always falling short, and sometimes had the wrong sign. Among undoped semimetals it had the measured sign in CoSi, NbP, NbAs, TaAs and ScAs, but on r²SCAN's bands not in Fe₂VAl.", "Doping only moves the Fermi level in the static crystal's bands, which is crude at 10²¹ per cm³. Phonon drag and polarons are left out, and whether the crystal can be so doped or so heated isn't calculated."], "caution": "Some of these results are doubtful; see the notes after them.", "values": {"net_doping_per_cm3": [1e+18, 1e+19, 1e+20, 1e+21], "seebeck_coefficient_microvolt_per_K": {"300 K": [11, 11, 11, -13], "600 K": [10, 9, 8, -20], "900 K": [0, 0, -2, -24]}, "seebeck_coefficient_with_scattering_by_density_of_states_microvolt_per_K": {"300 K": [1, 1, -1, -35], "600 K": [-22, -22, -25, -39], "900 K": [-42, -42, -42, -38]}, "seebeck_coefficient_by_axis_microvolt_per_K": {"a": {"300 K": [14, 14, 15, -11], "600 K": [14, 14, 13, -15], "900 K": [4, 3, 2, -18]}, "c": {"300 K": [-37, -37, -38, -33], "600 K": [-44, -44, -48, -58], "900 K": [-37, -38, -43, -69]}}, "conductivity_over_relaxation_time_1e18_per_ohm_m_s": {"300 K": [40, 40, 40, 37], "600 K": [41, 41, 40, 41], "900 K": [42, 42, 42, 45]}, "conductivity_over_relaxation_time_by_axis_1e18_per_ohm_m_s": {"a": {"300 K": [57, 56, 55, 49], "600 K": [57, 57, 56, 55], "900 K": [58, 58, 57, 59]}, "c": {"300 K": [7.7, 7.7, 8.1, 14], "600 K": [9.1, 9.1, 9.5, 15], "900 K": [12, 12, 12, 17]}}, "undoped_seebeck_coefficient_microvolt_per_K": {"300 K": 11, "600 K": 10, "900 K": 0}, "undoped_seebeck_coefficient_with_scattering_by_density_of_states_microvolt_per_K": {"300 K": 1, "600 K": -22, "900 K": -42}, "undoped_seebeck_coefficient_by_axis_microvolt_per_K": {"a": {"300 K": 14, "600 K": 14, "900 K": 4}, "c": {"300 K": -37, "600 K": -44, "900 K": -37}}, "undoped_conductivity_over_relaxation_time_1e18_per_ohm_m_s": {"300 K": 40, "600 K": 41, "900 K": 42}, "undoped_conductivity_over_relaxation_time_by_axis_1e18_per_ohm_m_s": {"a": {"300 K": 57, "600 K": 57, "900 K": 58}, "c": {"300 K": 7.7, "600 K": 9.1, "900 K": 12}}, "undoped_carriers_of_each_sign_per_cm3": {"300 K": 4.7e+20, "600 K": 5.4e+20, "900 K": 6.7e+20}, "fermi_level_above_the_conduction_band_bottom_eV": {"300 K": [0.21, 0.21, 0.22, 0.33], "600 K": [0.21, 0.21, 0.22, 0.34], "900 K": [0.23, 0.23, 0.24, 0.35]}, "conductivity_mass_in_electron_masses": {"300 K": [0.72, 0.72, 0.73, 0.83], "600 K": [0.76, 0.76, 0.77, 0.85], "900 K": [0.81, 0.81, 0.82, 0.9]}, "seebeck_mass_in_electron_masses": {"300 K": [1.1, 1.1, 1.1, 0.99], "600 K": [1.0, 1.0, 1.0, 0.97], "900 K": [0.98, 0.98, 0.98, 0.91]}, "highest_power_factor_over_relaxation_time_1e10_W_per_m_K2_s": {"300 K": 0.68, "600 K": 1.7, "900 K": 2.6}, "doping_at_that_power_factor_per_cm3": {"300 K": 1e+21, "600 K": 1e+21, "900 K": 1e+21}, "seebeck_coefficient_at_that_power_factor_microvolt_per_K": {"300 K": -13, "600 K": -20, "900 K": -24}, "overlap_of_these_bands_eV": 0.32}, "structure": {"cell": {"a": 8.096, "c": 15.789}, "sites": [["Sr", "4c", 0, 0, 0], ["Sr", "16l", 0.181, 0.681, 0.1398], ["Si", "4a", 0, 0, 0.25], ["Si", "8h", 0.3926, 0.8926, 0]], "relaxed_in": "r²SCAN", "starting_structure": "a measured one from the Crystallography Open Database"}, "ground_state": {"method": "r²SCAN", "program": "dft", "energy_above_hull_meV_per_atom": 2, "magnetic_order": "none"}, "notes_on_the_results": {"notes": ["The undoped crystal's own electrons and holes change the coefficient by 10 μV/K or more up to 10²¹ per cm³ at 300 K, up to 10²¹ at 600 K and up to 10²¹ at 900 K, and the second set's often at heavier doping and lower temperature too. Those values, of which some even have their sign reversed, hang on the overlap, and on giving electrons and holes the same relaxation time. r²SCAN can close a real gap. HSE06 gives these bands no gap.", "The bands have an overlap of 0.32 eV, against an overlap of 0.33 eV without spin–orbit coupling. A narrow gap or an overlap can change much with the method, and these results with it.", "Within 0.3 eV of their bottom, the conduction bands have minima at a point near k = (0, 0, 0.17) (2 valleys) and at the zone-boundary point k = (0, 0, 1) (one valley, 0.07 eV higher). Here k is in the reciprocal axes of the conventional cell. Valleys with a barrier of under 15 meV between them count as one.", "If the real crystal has a gap, even HSE06 may leave it too narrow or closed, since the structure was relaxed without one, which can move the bonds that set it.", "The undoped values hang on the overlap, and the coefficient above all on the assumption that electrons and holes have the same relaxation time. At 600 K the two sets disagree even in its sign, so the bands alone don't settle it.", "The highest power factor is sought among the dopings of 10¹⁷ to 10²¹ per cm³ that give the coefficient the carriers' own sign, and leave the Fermi level within 0.5 eV of the overlap. At 300, 600 and 900 K it is still rising at one of those limits. At 300, 600 and 900 K its coefficient is under 100 μV/K in size, so the carriers' own conduction of heat would leave a poor thermoelectric."]}, "run_times": {"this_property": ["r²SCAN+SOC single point with band energies, 4 runs (16 atoms, 5×5×5 k-mesh): from 23 s (bands at 12 k-points) to 2.8 min (bands at 246 k-points) on 16 vCPUs (AMD EPYC), summing to 7.0 min.", "BoltzTraP2, band interpolation and Boltzmann transport (16 atoms, 17 bands, 550 irreducible k-points): 8 s on 4 vCPUs (AMD EPYC).", "BoltzTraP2, band interpolation and search for valleys (16 atoms, 17 bands, 550 irreducible k-points): 6 s on 4 vCPUs (AMD EPYC).", "Together these used 1.9 vCPU-hours."]}}